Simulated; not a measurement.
{"formula": "Ba3Sr3Sb2N2", "space_group": "P6_3/mmc", "property": "orbital make-up of the electronic states", "method": {"name": "r²SCAN+rVV10, with Löwdin's projections of the states", "program": "our DFT code", "known_error": "In our tests on 61 crystals, our DFT code and VASP agreed within 0.05 eV on a centre and 1 point on a share nine times in ten, but another choice of orbitals often changes a share by 10 to 60% of itself, and typically moves a centre by 0.1 eV, or by 0.3 for an early metal's d and 0.7 for a metal's p."}, "notes": ["Our DFT code projects the states on free atoms' orbitals, made orthogonal by Löwdin's method, and our own script averages over energy, so counts and shares are approximate.", "A shell's centre is the mean energy of the middle 80% of its filled states, over all its element's atoms, and its marks are the means around their 10% and 90% points. Its count includes its share of the bonds, so a formally empty shell has one too.", "What a shell has below the lowest energy that is counted, as in the 2s bands of N, O and F, is left out, so its count can be short.", "Energies are from the valence-band top, and states are counted down to −12 eV, or −17 for Ba 5p and Sb 5s. A shell may have gaps between its marks, so its centre is a mean and needn't be a level. Weight in a distant band can pull a mark far out, and the centre too.", "The shares of the highest filled and the lowest empty state are means over any states that are degenerate with them. Those within 0.3 eV can differ, since a flatter band nearby can outweigh that state.", "The rest of the states lies in shells that aren't named, such as most elements' outer s, or in no orbital, as between the atoms. Most metals' empty p shells aren't projected on, so their neighbours' counts and shares take in part of that weight.", "The empty d shells of Ba and Sr are projected on for the shares, and not for the counts.", "The d shells of Ba and Sr are wide enough to take in part of the neighbours' states, so their weight in the filled states can be too high.", "These states are calculated without spin–orbit coupling, which would split Ba 5p and Sb 5p.", "The remaining notes are on the crystal's structure and ground state.", "Without spin–orbit coupling, a narrow gap in r²SCAN+rVV10 of a compound of Sb, Te, Hg or Tl can be too wide as well as too narrow."], "structure": {"cell": {"a": 7.428, "c": 12.553}, "sites": [["Ba", "6h", 0.8277, 0.6554, 0.25], ["Sr", "6g", 0.5, 0, 0], ["Sb", "2a", 0, 0, 0], ["Sb", "2c", "1/3", "2/3", 0.25], ["N", "4f", "1/3", "2/3", 0.6147]], "relaxed_in": "r²SCAN+rVV10", "starting_structure": "a calculated one from the Materials Project"}, "values": {"filled_shells": {"Ba 5p": {"electrons_per_atom": 5.9, "centre_eV": -13.19, "lower_mark_eV": -14.1, "upper_mark_eV": -12.0}, "Sb 5s": {"electrons_per_atom": 1.8, "centre_eV": -8.21, "lower_mark_eV": -8.4, "upper_mark_eV": -8.1}, "Sb 5p": {"electrons_per_atom": 4.9, "centre_eV": -1.44, "lower_mark_eV": -2.2, "upper_mark_eV": -0.8}, "N 2p": {"electrons_per_atom": 4.8, "centre_eV": -1.18, "lower_mark_eV": -2.0, "upper_mark_eV": -0.6}}, "shares_within_0.3_eV_of_the_valence_band_top_percent": {"N 2p": 55, "Sb 5p": 30, "Sr 4d": 5, "Ba 5d": 4, "the rest": 6}, "shares_within_0.3_eV_of_the_conduction_band_bottom_percent": {"Ba 5d": 45, "Sr 4d": 40, "N 2p": 6, "Sb 5p": 2, "the rest": 7}, "shares_of_the_highest_filled_state_percent": {"N 2p": 61, "Sb 5p": 34, "the rest": 6}, "shares_of_the_lowest_empty_state_percent": {"Sr 4d": 46, "Ba 5d": 38, "N 2p": 8, "the rest": 7}}, "ground_state": {"method": "r²SCAN+rVV10", "program": "our DFT code", "energy_above_hull_meV_per_atom": 12, "magnetic_order": "none"}, "notes_on_the_results": {"notes": ["The highest energy at which Ba 5p holds most of the states is −12.54 eV, and the next band begins 0.90 eV above that."]}, "run_times": {"this_property": ["Our DFT code, r²SCAN+rVV10 single point with density of states, 2 runs (20 atoms, 75 k-points, 405-point k-mesh for the density of states): 38 to 56 s each on 16 vCPUs (AMD EPYC).", "Of these, the runs added for the analysis of the shells (methods run: r²SCAN+rVV10) used 10 vCPU-minutes.", "Of these, the runs added for the analysis of the band edges (methods run: r²SCAN+rVV10) used 15 vCPU-minutes.", "A calculation may also rest on runs that weren't added for it."]}}